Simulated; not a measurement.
{"formula": "C11H10Br2N4", "space_group": "C2/c", "property": "orbital make-up of the electronic states", "method": {"name": "r²SCAN+rVV10, with Löwdin's projections of the states", "program": "our DFT code", "known_error": "In our tests on 61 crystals, our DFT code and VASP agreed within 0.05 eV on a centre and 1 point on a share nine times in ten, but another choice of orbitals often changes a share by 10 to 60% of itself, and typically moves a centre by 0.1 eV, or by 0.3 for an early metal's d and 0.7 for a metal's p."}, "notes": ["Our DFT code projects the states on free atoms' orbitals, made orthogonal by Löwdin's method, and our own script averages over energy, so counts and shares are approximate.", "A shell's centre is the mean energy of the middle 80% of its filled states, over all its element's atoms, and its marks are the means around their 10% and 90% points. Its count includes its share of the bonds, so a formally empty shell has one too.", "Energies are from the valence-band top, and states are counted down to −12 eV. A shell may have gaps between its marks, so its centre is a mean and needn't be a level. Weight in a distant band can pull a mark far out, and the centre too.", "The shares of the highest filled and the lowest empty state are means over any states that are degenerate with them. Those within 0.3 eV can differ, since a flatter band nearby can outweigh that state.", "The rest of the states lies in shells that aren't named, such as most elements' outer s, or in no orbital, as between the atoms.", "These states are calculated without spin–orbit coupling, which would split Br 4p.", "The remaining notes are on the crystal's structure and ground state.", "In a crystal of molecules, the gap in r²SCAN+rVV10 was typically 35 to 45% narrower than by G₀W₀ in our tests."], "caution": "Some of these results are doubtful; see the notes after them.", "values": {"filled_shells": {"C 2p": {"electrons_per_atom": 2.7, "centre_eV": -5.73, "lower_mark_eV": -10.2, "upper_mark_eV": -1.7}, "H 1s": {"electrons_per_atom": 0.7, "centre_eV": -6.61, "lower_mark_eV": -10.6, "upper_mark_eV": -3.6}, "N 2p": {"electrons_per_atom": 3.6, "centre_eV": -4.69, "lower_mark_eV": -9.7, "upper_mark_eV": -0.7}, "Br 4p": {"electrons_per_atom": 5.0, "centre_eV": -2.8, "lower_mark_eV": -5.9, "upper_mark_eV": -1.3}}, "shares_within_0.3_eV_of_the_valence_band_top_percent": {"C 2p": 41, "N 2p": 41, "Br 4p": 14, "H 1s": 2, "the rest": 2}, "shares_within_0.3_eV_of_the_conduction_band_bottom_percent": {"C 2p": 70, "N 2p": 21, "H 1s": 1, "Br 4p": 1, "the rest": 7}, "shares_of_the_highest_filled_state_percent": {"N 2p": 43, "C 2p": 39, "Br 4p": 14, "H 1s": 3, "the rest": 2}, "shares_of_the_lowest_empty_state_percent": {"C 2p": 65, "N 2p": 24, "Br 4p": 1, "H 1s": 1, "the rest": 10}}, "structure": {"cell": {"a": 26.564, "b": 3.938, "c": 11.923, "beta": 106.47}, "sites": [["C", "4e", 0, 0.2366, 0.25], ["C", "8f", 0.059, 0.0973, 0.9092], ["C", "8f", 0.0994, 0.1286, 0.8543], ["C", "8f", 0.1109, 0.3536, 0.0763], ["C", "8f", 0.1466, 0.2736, 0.9153], ["C", "8f", 0.1524, 0.3889, 0.0286], ["H", "8f", 0.0128, 0.0867, 0.0916], ["H", "8f", 0.033, 0.4015, 0.249], ["H", "8f", 0.0935, 0.0405, 0.7654], ["H", "8f", 0.1145, 0.4425, 0.1646], ["H", "8f", 0.1785, 0.2967, 0.8758], ["N", "8f", 0.0114, 0.0411, 0.3564], ["N", "8f", 0.0655, 0.2109, 0.019], ["Br", "8f", 0.2153, 0.4128, 0.621]], "relaxed_in": "r²SCAN+rVV10", "starting_structure": "a measured one from the Crystallography Open Database"}, "ground_state": {"method": "r²SCAN+rVV10", "program": "our DFT code", "energy_above_hull_meV_per_atom": 301, "magnetic_order": "none"}, "notes_on_the_results": {"notes": ["What a shell has below the lowest energy that is counted, as in the 2s bands of N, O and F, is left out, so its count can be short. That limit may run through a band here, so the marks and centres of C 2p and H 1s may depend on it."]}, "run_times": {"this_property": ["Our DFT code, r²SCAN+rVV10 single point with density of states (54 atoms, 147 k-points, 980-point k-mesh for the density of states): 2.8 min on 16 vCPUs (AMD EPYC)."]}}